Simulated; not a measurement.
{"formula": "PrSc3(BO3)4", "space_group": "C2/c", "property": "lattice thermal conductivity", "of": {"temperature_K": 300}, "method": {"name": "the phonons' Boltzmann equation with three-phonon, four-phonon and isotope scattering, and wave-like tunnelling between branches, on forces from r²SCAN", "program": "Our DFT code, phono3py 4.13 and FourPhonon 1.3, with our own scripts for the force constants", "known_error": "In our test of r²SCAN near 300 K on 44 crystals that are bonded in three dimensions, it lay typically 13% above single crystals' measured values and 50% above polycrystals', and one in ten was off by a factor of 2."}, "notes": ["The conductivity is a mean over directions, for the perfect lattice as it is at 0 K, whether or not that survives to this temperature.", "The force constants were fitted to the forces in 70 randomly displaced supercells, with Born charges found by perturbation theory in our DFT code with r²SCAN.", "The strongest bonds set the cubic forces' share, which says little of a loosely held atom.", "The carriers' medians are weighted by the heat that each mode carries, and that of the free path needn't be the product of the other two. These medians follow whichever modes still carry the heat, so more scattering can raise them.", "Branches are counted from the lowest at each wavevector.", "The phonons' mesh has 150 wavevectors, and a listed mode's share of the heat is that of all its equivalent wavevectors together. The modes nearest Γ also stand for the longer waves that the mesh misses, so their shares, and those of the lowest frequencies, depend on the mesh. The four-phonon rates are sampled at random, so the lifetime and share of a mode that is scattered mostly that way can be far off.", "Tunnelling between branches is in the conductivity, and is left out of the shares of the heat and of the medians.", "The 4f levels of Pr, which scatter phonons and hold heat in a real crystal, are left out.", "An element's sites are numbered in the order in which the structure lists them.", "Wavevectors q are in the reciprocal axes of the conventional cell.", "Our tests of these vibrations against measurement had no crystal with a partly filled 4f shell in the core.", "The remaining notes are on the crystal's structure and ground state.", "Pr is calculated as trivalent, with its 4f electrons held in the core, so their moment and levels are left out. Its PAW file is pslibrary's, regenerated with an added f projector that was set by agreement with VASP.", "Pr's filled 4f level can really lie above the anions' bands, and narrow the gap greatly.", "The gap in r²SCAN is usually too narrow, unless a real 4f level lies inside it."], "values": {"conductivity_W_per_m_K": 3.2, "conductivity_by_axis_W_per_m_K": {"a": 3.3, "b": 3.8, "c": 2.4}, "isotopically_pure_conductivity_W_per_m_K": 3.2, "conductivity_in_100_nm_grains_W_per_m_K": 2.8, "conductivity_by_axis_within_one_100_nm_grain_W_per_m_K": {"a": 2.8, "b": 3.3, "c": 2.2}, "frequency_below_which_heat_is_carried_in_100_nm_grains_cm-1": {"50%": 104, "90%": 286}, "percent_of_heat_by_the_lowest_three_branches_in_100_nm_grains": 30, "lattice_thermal_diffusivity_mm2_per_s": 1.3, "isochoric_heat_capacity_MJ_per_m3_K": 2.39, "heat_carriers": {"median_free_path_nm": 7.0, "median_speed_km_per_s": 2.5, "median_lifetime_ps": 3.1, "percent_of_heat_capacity_that_carries_half_the_heat": 2.5}, "frequency_below_which_heat_is_carried_cm-1": {"50%": 90, "90%": 266}, "percent_of_heat_by_frequency_cm-1": {"0 to 50": 23, "50 to 100": 32, "100 to 150": 15, "150 to 200": 11, "200 to 250": 7, "250 to 300": 4, "300 to 350": 2, "350 to 400": 1, "over 400": 4}, "percent_of_heat_by_branch": {"1": 13, "2": 18, "3": 5, "4": 6, "5": 5, "6": 5, "7 to 120": 48}, "modes_that_carry_the_most_heat": [{"branch": 2, "at": "q = (0, 1/5, 0)", "equivalent_wavevectors": 2, "frequency_cm-1": 33, "speed_km_per_s": 4.6, "lifetime_ps": 23, "percent_of_heat": 3.3}, {"branch": 4, "at": "q = (0, 1/5, 0)", "equivalent_wavevectors": 2, "frequency_cm-1": 58, "speed_km_per_s": 7.2, "lifetime_ps": 8.2, "percent_of_heat": 2.9}, {"branch": 2, "at": "q = (1/5, 0, 0)", "equivalent_wavevectors": 2, "frequency_cm-1": 41, "speed_km_per_s": 3.9, "lifetime_ps": 17, "percent_of_heat": 2.6}, {"branch": 2, "at": "q = (1/5, 1/5, 0)", "equivalent_wavevectors": 4, "frequency_cm-1": 44, "speed_km_per_s": 3.6, "lifetime_ps": 13, "percent_of_heat": 2.6}, {"branch": 2, "at": "q = (1/5, 0, −1/3)", "equivalent_wavevectors": 2, "frequency_cm-1": 41, "speed_km_per_s": 3.8, "lifetime_ps": 14, "percent_of_heat": 2.2}, {"branch": 1, "at": "q = (0, 1/5, 0)", "equivalent_wavevectors": 2, "frequency_cm-1": 21, "speed_km_per_s": 3.0, "lifetime_ps": 34, "percent_of_heat": 2.1}, {"branch": 6, "at": "q = (0, 0, 1/3)", "equivalent_wavevectors": 2, "frequency_cm-1": 76, "speed_km_per_s": 5.0, "lifetime_ps": 6.1, "percent_of_heat": 1.7}, {"branch": 1, "at": "q = (1/5, 0, 0)", "equivalent_wavevectors": 2, "frequency_cm-1": 35, "speed_km_per_s": 3.8, "lifetime_ps": 12, "percent_of_heat": 1.7}], "heat_capacity_weighted_anharmonic_linewidth_percent_of_frequency": 2.0, "cubic_forces_at_classical_thermal_displacements_percent_of_harmonic": 13, "four_phonon_percent_of_heat_carrying_phonons_scattering": 19, "tunnelling_percent_of_conductivity": 22}, "structure": {"cell": {"a": 7.723, "b": 9.862, "c": 12.039, "beta": 105.2}, "sites": [["Pr", "4e", 0, 0.0347, 0.25], ["Sc", "4e", 0, 0.5745, 0.25], ["Sc", "8f", 0.0479, 0.2503, 0.5251], ["B", "8f", 0.2018, 0.3042, 0.2261], ["B", "8f", 0.2456, 0.0246, 1.0001], ["O", "8f", 0.069, 0.2364, 0.1483], ["O", "8f", 0.0982, 0.0903, 0.9323], ["O", "8f", 0.1117, 0.4051, 0.9317], ["O", "8f", 0.1617, 0.2716, 0.7053], ["O", "8f", 0.2026, 0.4422, 0.2402], ["O", "8f", 0.2468, 0.1151, 0.4949]], "relaxed_in": "r²SCAN", "starting_structure": "a measured one from the Crystallography Open Database"}, "ground_state": {"method": "r²SCAN", "program": "our DFT code", "energy_above_hull_meV_per_atom": 0, "magnetic_order_without_4f_moments": "none"}, "notes_on_the_results": {"notes": ["The conductivity would be 24% higher without four-phonon scattering, and 1% lower in the relaxation-time approximation.", "Our own correction for the longest sound waves, which phono3py's mesh samples poorly, gives 9% of the conductivity.", "The grains' walls are taken to scatter every phonon. The conductivity in grains includes 0.69 W/(m K) of tunnelling, which was calculated again with the walls' scattering added to the modes' widths. The values by axis within one grain include tunnelling.", "Tunnelling isn't calculated again for the mean values without four-phonon scattering and with one isotope of each element, but is held at 0.69 W/(m K).", "By the fitted force constants, the lowest optical mode at Γ is 47 cm⁻¹, with 46% of its kinetic energy on O (12% on O4), 31% on Pr and 19% on Sc (18% on Sc2); and the lowest mode of the waves that double the cell, at q = (0, 0, 1/2), is 33 cm⁻¹, with 48% of its kinetic energy on Pr, 29% on O and 18% on Sc (11% on Sc2). Under 40 cm⁻¹ the fit can be off by tens of cm⁻¹, and can hide a weak instability. A mode can be low because its atoms are heavy, so these shares needn't show which atom is held most loosely.", "A separate calculation of its harmonic spectrum, by frozen waves, found no imaginary mode at its own wavevectors."]}, "run_times": {"this_property": ["Drawing of randomly displaced supercells: 5 s on 4 vCPUs (AMD EPYC).", "Our DFT code, r²SCAN single point, 74 runs: from 8 s (160 atoms, 2 k-points) to 62 s (200 atoms, 6 k-points) on 16 vCPUs, summing to 31 min.", "Our DFT code, r²SCAN DFPT permittivity and Born charges with their ground state (40 atoms, 24 k-points): 3.9 min on 16 vCPUs (Intel Xeon).", "phono3py and FourPhonon, phonon Boltzmann transport with three-phonon scattering and randomly sampled four-phonon processes, after a fit of force constants to given forces (40 atoms, 150 three-phonon q-points): 16 min on 16 vCPUs (Intel Xeon).", "Together these used 14 vCPU-hours."]}}